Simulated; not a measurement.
{"formula": "Cs3HSe2O8", "space_group": "C2/c", "property": "elastic stiffness", "method": {"name": "r²SCAN, from the stresses under strains of about 1% with the atoms relaxed, at 0 K", "program": "dft", "known_error": "In our tests of r²SCAN on semiconductors and insulators without moments, the bulk modulus was typically 6% from the measured one (167 crystals), and the shear modulus 4%, mostly too high (57)."}, "notes": ["The constants are the independent ones, in Voigt's notation, with x along a and y in the plane of a and b.", "The first three moduli are a polycrystal's, as Hill's means of Reuss's and Voigt's bounds, and they give the sound speeds and the Debye temperature. The hydrostatic bulk modulus is a single crystal's, in the limit of zero pressure. The minimum conductivity is Cahill's estimate of what vibrations alone would carry in the same solid fully disordered, at high temperature, and isn't the crystal's.", "An elastically stable crystal can still have unstable vibrations.", "The remaining notes are on the crystal's structure and ground state.", "The gap in r²SCAN is typically 20 to 30% too narrow, by our tests."], "values": {"bulk_modulus_GPa": 20.9, "shear_modulus_GPa": 9.1, "young_modulus_GPa": 23.8, "poisson_ratio": 0.31, "elastically_stable": true, "elastic_constants_GPa": {"C11": 31.2, "C12": 11.7, "C13": 15.6, "C22": 32.9, "C23": 18.0, "C33": 36.7, "C44": 11.6, "C55": 11.7, "C66": 8.2, "C15": 0.1, "C25": 5.0, "C35": -1.3, "C46": 4.9}, "density_g_per_cm3": 4.12, "hydrostatic_bulk_modulus_GPa": 20.6, "bulk_modulus_bounds_GPa": [20.6, 21.3], "shear_modulus_bounds_GPa": [8.2, 10.0], "universal_anisotropy_index": 1.1, "bulk_over_shear_modulus": 2.3, "young_moduli_along_x_y_z_GPa": [23.9, 20.8, 22.6], "linear_compressibilities_along_x_y_z_per_TPa": [20.4, 19.5, 8.75], "longitudinal_sound_speed_km_per_s": 2.83, "transverse_sound_speed_km_per_s": 1.49, "mean_sound_speed_km_per_s": 1.66, "debye_temperature_K": 183, "minimum_lattice_thermal_conductivity_W_per_m_K": 0.44}, "structure": {"cell": {"a": 16.083, "b": 6.425, "c": 10.975, "beta": 102.67}, "sites": [["Cs", "4e", 0, 0.2515, 0.25], ["Cs", "8f", 0.1903, 0.2784, 0.6526], ["H", "4a", 0, 0, 0], ["Se", "8f", 0.1161, 0.2129, 0.9663], ["O", "8f", 0.0098, 0.1623, 0.9484], ["O", "8f", 0.1243, 0.4329, 0.8958], ["O", "8f", 0.1552, 0.2265, 0.1172], ["O", "8f", 0.156, 0.0166, 0.903]], "relaxed_in": "r²SCAN", "starting_structure": "a calculated one from the Materials Project"}, "ground_state": {"method": "r²SCAN", "program": "dft", "energy_above_hull_meV_per_atom": 0, "magnetic_order": "none"}, "run_times": {"this_property": ["r²SCAN relaxation in a fixed cell for the elastic constants, 9 runs (28 atoms, 36 k-points): from 23 s (4 steps) to 57 s (6 steps) on 16 vCPUs (Intel Xeon), summing to 5.7 min."]}}